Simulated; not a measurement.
{"formula": "Ag2MgSnS4", "space_group": "I-4", "property": "point defect", "of": {"defect": "Sn on Mg's site"}, "method": {"name": "DD-RSH-CAM supercell at one k-point, with the atoms held where r²SCAN left them after a search in PBEsol, and corrected for its size", "program": "VASP 6.6.1, with our DFT code for the band gap and the permittivities, and pydefect 0.10.1 for the correction", "known_error": "This sort of defect wasn't checked systematically, but donors' levels deeper than 0.1 eV were 0.4 eV from measured ones on average, and anion vacancies' 0.2 eV."}, "notes": ["Charges from +2 to 0 were calculated, in a supercell of 48 atoms whose images lie 10.8 Å apart. There, at one mean-value k-point, away from Γ, VASP relaxed ten defect structures with PBEsol, and then, with r²SCAN, the best at each charge that the defect held. A relaxation stops, often at its first step in the second functional, once it is predicted to gain under 4 meV more in the first or 8 meV in the second, and that gain is counted. One that runs out of steps may have up to 50 meV left. The size correction (after Kumagai and Oba) uses a static permittivity of 8.4.", "VASP then ran DD-RSH-CAM on three of the defect's structures and on the perfect cell, with the atoms held. Those are the states that were stable in r²SCAN or might become so, and the hybrid hasn't tested any other charge. The valence-band top is the perfect cell's highest level, moved by r²SCAN's step from its k-point to the true top, and the gap of 2.5 eV is DD-RSH-CAM's by our DFT code. These values leave out spin–orbit coupling, which hardly changes the ground state's gap. DD-RSH-CAM's share of exact exchange falls from 100% at short range to 17% at long range, which is the inverse of the crystal's electronic permittivity, and is half way between at 0.4 Å.", "Only the nearest neighbours are listed, so longer bonds may be left out.", "The remaining notes are on the crystal's structure and ground state.", "r²SCAN puts Cu's and Ag's filled d levels too high, so such a compound's gap is typically 0.6 to 1.1 eV too narrow, and can close."], "caution": "Some of these results are doubtful; see the notes after them.", "structure": {"cell": {"a": 5.84, "c": 11.214}, "sites": [["Ag", "2a", 0, 0, 0], ["Ag", "2c", 0, 0.5, 0.25], ["Mg", "2b", 0, 0, 0.5], ["Sn", "2d", 0, 0.5, 0.75], ["S", "8g", 0.2306, 0.254, 0.6254]], "relaxed_in": "r²SCAN", "starting_structure": "a calculated one from the Alexandria database"}, "values": {"host_band_gap_eV": 2.54, "stable_charges": [2, 1, 0], "further_charges_may_be_stable": true, "transition_levels": [{"charges": "+2/+1", "above_valence_band_eV": 1.46, "below_conduction_band_eV": 1.08}, {"charges": "+1/0", "above_valence_band_eV": 1.63, "below_conduction_band_eV": 0.91}]}, "ground_state": {"method": "r²SCAN", "program": "our DFT code", "energy_above_hull_meV_per_atom": 5, "magnetic_order": "none"}, "notes_on_the_results": {"notes": ["As the Fermi level rises through the gap, the defect's charge goes from +2 to +1, then 0. (+2/+1) lies 1.46 eV above the valence-band top and 1.08 eV below the conduction-band bottom. (+1/0) lies 1.63 eV above the valence-band top and 0.91 eV below the conduction-band bottom. No negative state was found to be stable in the gap.", "Counting from the valence-band top, the study from r²SCAN's energies, in HSE06's gap of 1.9 eV, has (+2/+1) at 0.93 eV; (+1/0) at 1.15 eV. That puts (+2/+1) 1.00 eV and (+1/0) 0.78 eV below HSE06's conduction-band bottom.", "At a charge of +2, it has 4 S at 2.45 Å, where Mg had 4 S at 2.45 Å. At a charge of +1, with one unpaired electron and 87% of the atoms' spin on one Sn and four S, it has 4 S at 2.57 Å, where Mg had 4 S at 2.45 Å. At a charge of 0, it has 4 S at 2.74 Å, where Mg had 4 S at 2.45 Å.", "No run was made at a negative charge, since the search stops where PBEsol shows no level of the defect's own for more electrons, so such a state isn't ruled out.", "The charge +1 is stable by only 0.08 eV, which is within this method's error, so it may not be stable at all."]}, "run_times": {"this_property": ["Our DFT code, r²SCAN DFPT permittivity and Born charges with their ground state (8 atoms, 128 k-points, further k-points of its own for the field's response): 29 s on 16 vCPUs (AMD EPYC).", "Our DFT code, RPA@r²SCAN dielectric matrix at one q-point with its ground state (8 atoms, 4 k-points, 798 empty bands, 150 eV screening cutoff): 14 s on 16 vCPUs (AMD EPYC).", "Our DFT code, DD-RSH-CAM single point (8 atoms, 75 k-points): 47 s on 16 vCPUs (AMD EPYC).", "Our DFT code, r²SCAN single point (8 atoms, 4×4×4 k-mesh): 9 s on 4 vCPUs (Intel Xeon).", "Our DFT code, HSE06 single point (8 atoms, 75 k-points): 37 s on 16 vCPUs (AMD EPYC).", "Our DFT code, r²SCAN single point with band energies (8 atoms, 5×5×5 k-mesh, bands at 4 k-points): 8 s on 4 vCPUs (AMD EPYC).", "Our DFT code, r²SCAN DFPT Γ-point phonons, permittivity and Born charges with their ground state (8 atoms, 128 k-points, further k-points of its own for the field's response): 54 s on 16 vCPUs (AMD EPYC).", "pydefect, finite-size charge corrections, 10 runs: 3 to 4 s each on 4 vCPUs (AMD EPYC), summing to 31 s.", "Its runs, timed or not, include those on the perfect crystal, and the semilocal search for the defect's structures."]}}